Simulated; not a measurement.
{"title": "A matched pair for the selective deposition of HfO₂: HfCp(NMe₂)₃, with butanal as the inhibitor, on W(110) and on SiO₂", "precursor": "HfCp(NMe₂)₃ [(cyclopentadienyl)tris(dimethylamido)hafnium]", "inhibitor": "butanal", "co-reactant": "H₂O [water]", "series": ["Selective deposition: each precursor, after butanal, on two surfaces. The first is bare W(110), and the second is amorphous SiO₂ with 4.1 OH per nm²", "Selective deposition: HfCp(NMe₂)₃ [(cyclopentadienyl)tris(dimethylamido)hafnium], after each inhibitor, on two surfaces. The first is bare W(110), and the second is amorphous SiO₂ with 4.1 OH per nm²"], "method": "Plane-wave PAW DFT, on periodic slabs. Learned potentials quenched any glass and proposed the poses and paths, and r²SCAN+rVV10 refined the lowest, so it gives the structures, bond lengths and charges. The other functionals' energies are single points on those structures, with hybrids only where the slab has a gap. A lower pose or path may exist, and only a few sorts of first reaction were searched. On a layer those were up to three sorts at what is left of the surface, and one attack on the inhibitor.", "known_errors": "Such calculations failed our test of whether they predict a measured selectivity. A kinetic rule, which we fixed beforehand, turned their energies into a call of growth on one surface, on the other, or with no selectivity. It was right for 22 of 50 published cases (44%), where always saying “no selectivity” is right for 25. Of the 25 selective cases it got 6 and had 3 backwards, and it called 9 of the other 25 selective. Where all the functionals agreed it was right for 19 of 38. On 24 further cases it got 11, as does that same guess. This tests the slabs, the energies and that rule together, and says nothing of any one energy's accuracy. The simpler comparisons of rates that are given here weren't tested themselves, and neither they nor the methods' agreement should be read as a forecast of whether or where a film grows. Each surface is one small, ideal patch, which is taken to stay as it is. A rate is that of the most reactive site that was found, however scarce, so a face with few such sites can seem as reactive as one with many. Steps, grain boundaries, dirt, later reactions, the precursor's decomposition in the gas and the growth of nuclei are left out, so a ratio of first steps' rates isn't a film's selectivity. This method's transition states missed our check against measurements: r²SCAN+rVV10 put 18 of 19, mostly of small molecules on silicon and metals, lower against the gas than experiments do, and was off by 0.38 eV on average (76% of their mean size, or 3.7 decades in a rate at 250 °C), and rev-vdW-DF2 by 0.30 eV (59%). A second check judged r²SCAN+rVV10's mean errors by pass marks that we fixed beforehand. Its measurements are mostly of small molecules, and its desorptions mostly of weakly bound ones, near 200 K. The 55 free-energy barriers to desorption from metals were 22% off, mostly too high, which passes, but is no better than guessing one value for all (rev-vdW-DF2 was 30% off, mostly too low, and misses). Without Au and Ag r²SCAN+rVV10's error is 32%, which would miss. The 31 on bare oxides and graphite were 18% off, which passes (rev-vdW-DF2 was 29% off, and misses). The 20 prefactors of desorption were 1.5 decades off, mostly too high, which only just passes, but is no better than guessing one value for all. The 16 free-energy barriers to a first reaction on metals were 26% off, mostly too low, which misses (rev-vdW-DF2 was 26% off, mostly too low, and misses). The 14 free-energy barriers to a layer's decomposition on metals were 51% off, mostly too high, which misses, and is no better than guessing one value for all (rev-vdW-DF2 was 50% off, and misses). The worst was four times too high, in a perfect layer that left its fragments no free site, and 3 more layers gave no value. The 10 chances that a precursor reacts at a collision were 4.2 decades off, too high in 8, which misses, and is no better than guessing one value for all (rev-vdW-DF2 was 4.0 decades off, too high in 8, and misses). About half of those references are our estimates from the dose that saturates a face, whereas the calculation is for its best site. The 12 chances that H₂ or CH₄ reacts at a collision with a metal were 1.6 decades off, too high in 12, which passes (rev-vdW-DF2 was 1.0 decades off, too high in 10, and passes). The 43 full layers' densities were 27% off, which misses. On metals the outcome was right for 42 of 43 molecules that react on heating, and 18 of 27 that leave whole, which misses. Another 5 of its slowest cases hadn't ended. No rate was checked for a precursor of Mo, Ru or Hf, on a native oxide, or for any precursor on a layer. The SiO₂ slab isn't in its lowest form. The values here count from the slab as it was prepared, unless they say otherwise.", "definitions": "Energies are electronic ones, in eV, with no zero-point term. A binding energy, a top and a reaction energy count from the surface and the molecule apart, and are negative where they lie lower. A reaction's top is its highest saddle, or what stands in for one, and its products may lie higher still. Its barrier is that top above the whole molecule's bound state, as it's given. No barrier was searched between that state and the gas or a path's start, so the desorption barrier is taken as the binding's size. A reaction's values are those of the site where its path was followed, and its product may lie lower at another. A table of the fastest reaction's rates takes each method's own fastest at each temperature. But on a layer each reaction's way in from the gas was followed too, and gives the top where it's the harder step. A layer's loss counts from the intact layer, with any co-reactant apart. It's that of one of the better-held molecules, so a weaker one may go sooner, and the last ones later. A method that has no value for it is given r²SCAN+rVV10's in the fates. Those and the uptakes are a freshly dosed layer's, before any co-reactant. A star marks what is bound to the surface, and ·H a molecule or ligand that has taken up a hydrogen.", "rates": {"about": "Rates are by transition-state theory, from each named method's energies on r²SCAN+rVV10's structures, with a value for each temperature. The spread is the range of the methods' logarithms. rev-vdW-DF2 and optB88-vdW are close kin, so their agreement shows little. Gases are ideal, with their translation, rigid rotation, symmetry number and spin. Calculated vibrations are r²SCAN+rVV10's harmonic ones, of the whole molecule and of the surface's light atoms that it engages. A small imaginary one counts as real, and any under 50 cm⁻¹ is raised to that. Estimated vibrations come from a rule of ours, which turns a gas's rigid motions into soft vibrations and is fitted to calculated ones, so their prefactors are only typical ones. On 919 calculated states, most of them outside that fit, it misses the free energy's thermal part by 12% on average (about 13-fold in a rate at 280 °C), and by far more with bulky ligands, so it's shifted to match a like calculated state where there is one. For a bulky precursor that is bonded or reacting on an insulator's layer, that shift instead comes from fits of ours to how tightly its structure is held, made on about 4,000 calculated states. With each face left out in turn, they miss those states' thermal part by 5% on average (about threefold in a rate at 250 °C). They're less sure in the most crowded states, and at a top that is no saddle. On a conductor's layer the same fits are used, and are less sure, since they were made on insulators. They're corrected there by half of their mean miss on the clean face, for that precursor or else for others. Every site is taken to cover 0.2 nm², to match the calculated one, to ignore its neighbours and to trap each molecule that strikes it while it's empty. Desorption follows from that by detailed balance. “At once” marks a constant over kT/h, about 10¹³ s⁻¹, where this theory fails and no spread is given. A reaction's rate is how fast an unreacted site is converted for good, if that were its only reaction. A product can fall back until its by-product leaves, or until a further step uses it up, which is assumed to take a second. Only the time that a site spends unreacted is counted, so a rate can exceed that step's. A layer's group that leaves as a molecule counts as lost only once it's in the gas. An H atom that splits off an arriving molecule on a metal is assumed not to return. The rate includes the wait for a molecule, so it can't exceed the collisions, and methods that all reach that limit may still differ on the barrier. Tunnelling, other conformers and a weakly bound molecule's free gliding are left out, so the spread isn't the whole error. These are single steps on an ideal face, and not rates of growth.", "celsius": [150, 250, 350], "pressures_Pa": {"precursor": 10, "inhibitor": 100, "co-reactant": 100}}, "surfaces": {"W(110)": {"is": "bare W(110)", "work_function_eV": {"r²SCAN+rVV10": 4.99}}, "SiO₂": {"is": "amorphous SiO₂ with 4.1 OH per nm²", "note": "This is one patch of 1.5 nm² of one glass, whose sites differ from each other and from other patches'. It has strained small rings, and hollows about 5 Å deep.", "slab's_band_edges_from_the_vacuum_eV": {"r²SCAN+rVV10": {"highest_filled": -8.15, "lowest_empty": -1.93}, "HSE06-D3(BJ)": {"highest_filled": -9.09, "lowest_empty": -1.75}}}}, "precursor_on_the_clean_surfaces": {"W(110)": {"cell": "1.13 nm², 64 atoms before the gas, 3×3 k-points and 510 eV", "doubts": ["Some of these results are doubtful; see the notes after them."], "whole_molecule": {"held_by": "3 bonds between its Hf and the face's W, 7 bonds between its C and the face's W and 2 bonds between its N and the face's W", "shortest_distances_Å": {"its Hf to the face's W": 2.91, "its C to the face's W": 2.22, "its N to the face's W": 2.3}, "its_most_stretched_bond": "Hf–C, by 90%", "bader_charge_of_the_bound_molecule_e": -1.34, "binding_energy_eV": {"r²SCAN+rVV10": -4.46, "rev-vdW-DF2": -3.85, "optB88-vdW": -3.6, "spread": "0.86 eV (19%)"}, "vibrations": "calculated", "desorption": {"log10_prefactor_per_second_at_250_C": 22.3, "log10_rate_constant_per_second": {"r²SCAN+rVV10": [-31.5, -21.2, -14.2], "rev-vdW-DF2": [-24.2, -15.3, -9.3], "optB88-vdW": [-21.2, -12.9, -7.2], "spread": [10.3, 8.3, 7.0]}}}, "fastest_reaction_by_r²SCAN+rVV10_at_250_C": {"equation": "HfCp(NMe₂)₃ → C₁₁H₂₂HfN₃* + H*, by C–H scission", "doubts": ["Its top is the highest structure on the lowest way through all that DFT's search calculated, and may be no true saddle.", "Some of these results are doubtful; see the notes after them."], "sort": "scission of one of its C–H bonds", "lengths_at_its_top_Å": {"C–H, parting": 1.48}, "bader_charge_of_the_gas's_atoms_at_its_end_e": -2.16, "barrier_eV": {"r²SCAN+rVV10": 0.51, "rev-vdW-DF2": 0.52, "optB88-vdW": 0.62, "spread": "0.11 eV (22%)"}, "vibrations": "calculated", "log10_prefactor_per_second_at_250_C": 12.9, "notes_on_the_results": {"doubts": ["An approximate top stands in for its transition state, so its rate is rough.", "On its path the molecule comes near its periodic image, so the values include that contact."]}}, "log10_rate_of_the_fastest_reaction_per_site_per_second": {"r²SCAN+rVV10": [4.1, 4.1, 4.0], "rev-vdW-DF2": [4.1, 4.1, 4.0], "optB88-vdW": [4.1, 4.1, 4.0], "spread": [0.0, 0.0, 0.0]}, "other_reactions": [{"equation": "HfCp(NMe₂)₃ → Hf(C₅H₅)(NMe₂)₂* + NMe₂*", "doubts": ["Some of these results are doubtful; see the notes after them."], "notes_on_the_results": {"doubts": ["On its path the molecule comes near its periodic image, so the values include that contact.", "Its reaction energy is that of a lower form of the product, to which no way was calculated."]}}, {"equation": "HfCp(NMe₂)₃ → Hf(NMe₂)₃* + C₅H₅*", "no_result": "DFT followed it, but its top, its product or its rate was unsound, so its values are left out. As calculated it wasn't clearly faster than those that are given, though it might be."}], "notes_on_the_results": {"doubts": ["The bound molecule comes within 2.2 Å of its periodic image, so its energy includes that contact.", "The bound molecule has a bond far longer than in the gas (Hf–C, by 90%), so it's only loosely called whole. Its binding, and the barriers that count from it, are those of a molecule that has already opened or partly come apart."]}}, "SiO₂": {"cell": "1.45 nm², 101 atoms before the gas, 1×1 k-points and 540 eV", "doubts": ["Some of these results are doubtful; see the notes after them."], "whole_molecule": {"held_by": "1 hydrogen bond between its N and the face's H", "shortest_distances_Å": {"its N to the face's H": 1.6}, "its_most_stretched_bond": "Hf–N, by 5%", "bader_charge_of_the_bound_molecule_e": 0.15, "binding_energy_eV": {"r²SCAN+rVV10": -1.3, "rev-vdW-DF2": -1.15, "optB88-vdW": -1.51, "HSE06-D3(BJ)": -1.37, "ωB97M-V": -1.32, "spread": "0.36 eV (28%)"}, "vibrations": "calculated", "desorption": {"log10_prefactor_per_second_at_250_C": 20.6, "log10_rate_constant_per_second": {"r²SCAN+rVV10": [6.2, 9.0, 10.9], "rev-vdW-DF2": [8.0, 10.4, 12.0], "optB88-vdW": [3.7, 6.9, 9.1], "HSE06-D3(BJ)": [5.4, 8.3, 10.3], "ωB97M-V": [6.0, 8.8, 10.7], "spread": [4.3, 3.5, 2.9]}}}, "fastest_reaction_by_r²SCAN+rVV10_at_250_C": {"equation": "O–H* + HfCp(NMe₂)₃ → O–Hf(C₅H₅)(NMe₂)₂* + HNMe₂", "sort": "exchange of its NMe₂ with the face's O–H", "lengths_at_its_top_Å": {"O–H, parting": 1.85, "H–N, forming": 1.02, "Hf–O, forming": 2.92}, "barrier_eV": "Its top lies below the bound state that is given.", "reaction_energy_with_the_by_product_in_the_gas_eV": {"r²SCAN+rVV10": -1.74, "rev-vdW-DF2": -1.66, "optB88-vdW": -1.95, "HSE06-D3(BJ)": -1.9, "ωB97M-V": -1.85, "spread": "0.29 eV (17%)"}, "desorption_barrier_of_the_by_product_eV": {"r²SCAN+rVV10": 0.58, "rev-vdW-DF2": 0.46, "optB88-vdW": 0.57, "HSE06-D3(BJ)": 0.44, "ωB97M-V": 0.62, "spread": "0.18 eV (31%)"}, "vibrations": "calculated"}, "log10_rate_of_the_fastest_reaction_per_site_per_second": {"r²SCAN+rVV10": [4.1, 4.1, 4.0], "rev-vdW-DF2": [4.1, 4.1, 4.0], "optB88-vdW": [4.1, 4.1, 4.0], "HSE06-D3(BJ)": [4.1, 4.1, 4.0], "ωB97M-V": [4.1, 4.1, 4.0], "spread": [0.0, 0.0, 0.0]}, "other_reactions": [{"equation": "O–H* + HfCp(NMe₂)₃ → O–Hf(NMe₂)₃* + CpH", "doubts": ["Some of these results are doubtful; see the notes after them."], "r²SCAN+rVV10": {"reaction_energy_with_the_by_product_in_the_gas_eV": -0.67}, "notes_on_the_results": {"doubts": ["Another proposed path, which might be lower, came to nothing in DFT."]}}], "notes_on_the_results": {"doubts": ["One of its paths starts from a minimum at about -1.8 eV in r²SCAN+rVV10, which lies below the bound molecule but wasn't counted as whole. A molecule that settles there is held more firmly, and may face higher barriers, than is given."]}}}, "inhibitor_on_the_clean_surfaces": {"W(110)": {"cell": "1.13 nm², 64 atoms before the gas, 3×3 k-points and 540 eV", "whole_molecule": {"held_by": "2 bonds between its O and the face's W and 4 bonds between its C and the face's W", "shortest_distances_Å": {"its O to the face's W": 2.07, "its C to the face's W": 2.24}, "its_most_stretched_bond": "C–O, by 20%", "bader_charge_of_the_bound_molecule_e": -1.05, "binding_energy_eV": {"r²SCAN+rVV10": -2.76, "rev-vdW-DF2": -2.35, "optB88-vdW": -2.26, "spread": "0.50 eV (18%)"}, "vibrations": "calculated", "desorption": {"log10_prefactor_per_second_at_250_C": 18.8, "log10_rate_constant_per_second": {"r²SCAN+rVV10": [-13.9, -7.7, -3.4], "rev-vdW-DF2": [-9.1, -3.8, -0.2], "optB88-vdW": [-8.0, -2.9, 0.6], "spread": [5.9, 4.8, 4.0]}}}, "fastest_reaction_by_r²SCAN+rVV10_at_250_C": {"equation": "butanal → C₄H₇O* + H*, by C–H scission", "doubts": ["Some of these results are doubtful; see the notes after them."], "sort": "scission of one of its C–H bonds", "lengths_at_its_top_Å": {"C–H, parting": 1.56}, "bader_charge_of_the_gas's_atoms_at_its_end_e": -1.64, "barrier_eV": {"r²SCAN+rVV10": 0.34, "rev-vdW-DF2": 0.33, "optB88-vdW": 0.36, "spread": "0.03 eV (9%)"}, "top_eV": {"r²SCAN+rVV10": -2.42, "rev-vdW-DF2": -2.02, "optB88-vdW": -1.9, "spread": "0.52 eV (21%)"}, "vibrations": "calculated", "log10_prefactor_per_second_at_250_C": 13.2, "notes_on_the_results": {"doubts": ["By r²SCAN+rVV10 at 250 °C its H could return within a second, so its rate holds only if that H is carried off.", "Its reaction energy is that of a lower form of the product, to which no way was calculated."]}}}, "SiO₂": {"cell": "1.45 nm², 101 atoms before the gas, 1×1 k-points and 540 eV", "whole_molecule": {"held_by": "2 hydrogen bonds between its O and the face's H", "shortest_distances_Å": {"its O to the face's H": 1.8}, "bader_charge_of_the_bound_molecule_e": 0.05, "binding_energy_eV": {"r²SCAN+rVV10": -1.19, "rev-vdW-DF2": -1.14, "optB88-vdW": -1.36, "HSE06-D3(BJ)": -1.23, "ωB97M-V": -1.19, "spread": "0.22 eV (18%)"}, "vibrations": "calculated", "desorption": {"log10_prefactor_per_second_at_250_C": 18.0, "log10_rate_constant_per_second": {"r²SCAN+rVV10": [5.1, 7.6, 9.2], "rev-vdW-DF2": [5.7, 8.1, 9.6], "optB88-vdW": [3.0, 5.9, 7.8], "HSE06-D3(BJ)": [4.6, 7.2, 8.9], "ωB97M-V": [5.1, 7.6, 9.2], "spread": [2.7, 2.2, 1.8]}}}, "fastest_reaction_by_r²SCAN+rVV10_at_250_C": {"equation": "O–H* + butanal → O–(butanal·H)*", "doubts": ["Some of these results are doubtful; see the notes after them."], "sort": "addition of the face's O–H across its C=O bond", "lengths_at_its_top_Å": {"O–H, parting": 1.63, "H–O, forming": 1.02, "C–O, forming": 2.07}, "bader_charge_of_the_gas's_atoms_at_its_end_e": -0.03, "barrier_eV": {"r²SCAN+rVV10": 1.19, "rev-vdW-DF2": 1.15, "optB88-vdW": 1.25, "HSE06-D3(BJ)": 1.35, "ωB97M-V": 1.41, "spread": "0.26 eV (22%)"}, "top_eV": {"r²SCAN+rVV10": 0.0, "rev-vdW-DF2": 0.01, "optB88-vdW": -0.12, "HSE06-D3(BJ)": 0.12, "ωB97M-V": 0.22, "spread": "0.34 eV"}, "vibrations": "calculated", "log10_prefactor_per_second_at_250_C": 12.4, "notes_on_the_results": {"doubts": ["By r²SCAN+rVV10 at 250 °C its product mostly falls back, so its rate rests on the assumed further step, and would be higher if that is quicker."]}}, "other_reactions": [{"equation": "butanal → C₄H₈O*, with new covalent bonds"}]}}, "inhibitor_layers": {"W(110)": {"form": "a layer of C₄H₇O from butanal, held by O–W and C–W bonds (butanal → C₄H₇O* + ½ H₂)", "height_Å": 5.2, "bonds_to_the_face": {"C–W": {"mean_Å": 2.38}, "O–W": {"for_each_molecule": 1.5, "mean_Å": 2.09}}, "share_of_the_face_hidden_from_above": 0.92, "widest_opening_from_above_Å": 1.2, "widest_opening_with_one_missing_Å": 2.7, "energy_of_adding_the_first_eV": {"r²SCAN+rVV10": -2.32, "rev-vdW-DF2": -2.05, "optB88-vdW": -1.98, "spread": "0.34 eV (15%)"}, "loss_by_H₂O": {"equation": "C₄H₇O* + H₂O → butanal + OH*", "doubts": ["Some of these results are doubtful; see the notes after them."], "top_eV": {"r²SCAN+rVV10": 0.64, "rev-vdW-DF2": 0.76, "optB88-vdW": 0.74, "spread": "0.12 eV (19%)"}, "reaction_energy_with_the_by_product_in_the_gas_eV": {"r²SCAN+rVV10": 1.0, "rev-vdW-DF2": 0.95, "optB88-vdW": 0.92, "spread": "0.08 eV (8%)"}, "vibrations": "calculated", "log10_rate_per_molecule_per_second": {"r²SCAN+rVV10": [-6.5, -5.0], "rev-vdW-DF2": [-7.9, -6.1, -4.9], "optB88-vdW": [-7.7, -4.8]}, "notes_on_the_results": {"doubts": ["A stretch of its way has no located saddle, and a higher one may lie there.", "The layer is crowded, in that its weakest molecule gains 0.4 eV less than a lone one in r²SCAN+rVV10. Any one molecule's loss can relieve that, so a fast loss may only thin the layer."]}}}, "SiO₂": {"no_layer": "No layer was built, since by r²SCAN+rVV10 the whole molecule leaves within a second even at 100 °C, and no reaction that was found would leave a lasting product within an hour at 1 kPa and up to 400 °C."}}, "precursor_on_a_full_layer": {"W(110)": {"cell": "1.48 nm², with 156 atoms in the slab and its layer, 2×2 k-points and a cutoff of 540 eV", "not_searched": ["The clean face's reaction HfCp(NMe₂)₃ → Hf(NMe₂)₃* + C₅H₅* wasn't searched here."], "whole_molecule": {"held_by": "no bond or hydrogen bond, going by distances", "shortest_distances_Å": {"its H to an inhibitor's O": 2.44}, "height_of_its_Hf_above_the_undisturbed_layer's_highest_heavy_atom_Å": 2.9, "bader_charge_of_the_bound_molecule_e": 0.01, "binding_energy_eV": {"r²SCAN+rVV10": -0.7, "rev-vdW-DF2": -0.55, "optB88-vdW": -0.85, "spread": "0.30 eV (43%)"}, "vibrations": "estimated", "desorption": {"log10_rate_constant_per_second": {"r²SCAN+rVV10": [12.1, "at once", "at once"], "rev-vdW-DF2": ["at once", "at once", "at once"], "optB88-vdW": [10.3, 12.0, "at once"]}}}, "fastest_reaction_by_r²SCAN+rVV10_at_250_C": {"equation": "HfCp(NMe₂)₃ → C₁₁H₂₂HfN₃* + H*, by C–H scission", "doubts": ["Some of these results are doubtful; see the notes after them."], "sort": "scission of one of its C–H bonds", "lengths_at_its_top_Å": {"C–H, parting": 1.63}, "barrier_eV": {"r²SCAN+rVV10": 2.0, "rev-vdW-DF2": 2.11, "optB88-vdW": 2.07, "spread": "0.11 eV (5%)"}, "top_eV": {"r²SCAN+rVV10": 1.3, "rev-vdW-DF2": 1.55, "optB88-vdW": 1.22, "spread": "0.33 eV (25%)"}, "reaction_energy_eV": {"r²SCAN+rVV10": -0.08, "rev-vdW-DF2": 0.09, "optB88-vdW": -0.2, "spread": "0.29 eV"}, "vibrations": "estimated", "log10_prefactor_per_second_at_250_C": 10.7, "notes_on_the_results": {"doubts": ["Its product has a HfC₁₁H₂₂N₃ with no bond to the face or the layer. Whether that would stay wasn't calculated."]}}, "log10_rate_of_the_fastest_reaction_per_site_per_second": {"r²SCAN+rVV10": [-18.4, -15.7, -13.9], "rev-vdW-DF2": [-21.4, -18.2, -16.0], "optB88-vdW": [-17.5, -15.0, -13.3], "spread": [3.9, 3.2, 2.7]}}}, "precursor_on_a_layer_with_one_molecule_missing": {"W(110)": {"cell": "1.48 nm², with 144 atoms in the slab and its layer, 2×2 k-points and a cutoff of 540 eV", "not_searched": ["No further reaction was searched, since in the learned potential the precursor reacts freely with the face itself."], "whole_molecule": {"held_by": "no bond or hydrogen bond, going by distances", "shortest_distances_Å": {"its H to the face's W": 2.27}, "height_of_its_Hf_above_the_undisturbed_layer's_highest_heavy_atom_Å": 1.4, "bader_charge_of_the_bound_molecule_e": 0.08, "binding_energy_eV": {"r²SCAN+rVV10": -1.05, "rev-vdW-DF2": -0.82, "optB88-vdW": -1.15, "spread": "0.33 eV (31%)"}, "vibrations": "estimated", "desorption": {"log10_prefactor_per_second_at_250_C": 19.1, "log10_rate_constant_per_second": {"r²SCAN+rVV10": [7.9, 10.1, 11.5], "rev-vdW-DF2": [10.7, 12.3, "at once"], "optB88-vdW": [6.8, 9.2, 10.7], "spread": [3.9, 3.1, null]}}}, "fastest_reaction_by_r²SCAN+rVV10_at_250_C": {"equation": "HfCp(NMe₂)₃ → C₁₁H₂₂HfN₃* + H*, by C–H scission, where the product has changes beyond this equation (1 more C–H bond parted)", "doubts": ["Some of these results are doubtful; see the notes after them."], "sort": "scission of one of its C–H bonds", "lengths_at_its_top_Å": {"C–H, parting": 1.21}, "barrier_eV": {"r²SCAN+rVV10": 0.54, "rev-vdW-DF2": 0.57, "optB88-vdW": 0.7, "spread": "0.16 eV (30%)"}, "top_eV": {"r²SCAN+rVV10": -0.51, "rev-vdW-DF2": -0.24, "optB88-vdW": -0.45, "spread": "0.27 eV (53%)"}, "reaction_energy_eV": {"r²SCAN+rVV10": -2.13, "rev-vdW-DF2": -1.68, "optB88-vdW": -1.85, "spread": "0.45 eV (21%)"}, "vibrations": "estimated", "log10_prefactor_per_second_at_250_C": 11.5, "notes_on_the_results": {"doubts": ["Other bonds changed too, or an inhibitor was pushed up, and the energies include that."]}}, "log10_rate_of_the_fastest_reaction_per_site_per_second": {"r²SCAN+rVV10": [4.1, 3.2, 2.1], "rev-vdW-DF2": [1.7, 0.7, 0.0], "optB88-vdW": [3.8, 2.6, 1.6], "spread": [2.4, 2.5, 2.1]}}}, "comparison": {"about": "These are calculated steps on ideal slabs, and no forecast of whether or where a film grows, even where the methods agree. A rule that we built on such steps called 22 of 50 published cases of selective deposition rightly (44%), where always saying “no selectivity” gets 25. What follows comes from the same states as the rates above. The precursor's uptake is how often an empty site gains it for at least a second. Where the bound molecule stays that long, every collision is assumed to count, less any that a calculated saddle before that state turns back. Otherwise it's the collisions times the chance of its likeliest reaction that leaves its central atom there. It has a range where a product can fall back or carry that atom off, or where the whole molecule, if it ignored its neighbours, would fill most sites but leaves within a second, as the further step that uses that state up takes a second or no time. Where r²SCAN+rVV10 has a by-product leave within that second, its calculated exit is the further step, and gives no range. By our own criterion the inhibitor stays where a lone molecule takes the layer's form within 100 s at 100 Pa, and then can't return to the gas within a second. A form that loses an H to a metal, or an acidic one to a bare metallic nitride's N or a metal's adsorbed O (whose hop to the metal is assumed), stays instead unless it's over 0.2 eV uphill in free energy, with that H adsorbed or gone as H₂ at 0.1 Pa, and always where we lack the H's energy. The layer is then taken to be complete, unless heat removes one of its molecules, or takes one over the top of a scission on a metal (other than a β hydrogen's), within a second, which may only thin it, and the precursor then has no rate. Nor has it where a form that wouldn't last crosses such a top, or loses one of two fragments other than H, sooner than it returns to the gas. Otherwise, where no form stays the surface is taken to be clean, though a few molecules may still break there, and where only another form does, whose layer wasn't calculated, the precursor has no rate. A layer is full by our own cut-off on what a further molecule gains, and a missing molecule's site is as it was before the inhibitor came. Further bonds, cross-links and reactions of a molecule's leftover ligands are left out, and only a few sorts of loss were searched. A form that has given off a by-product is assumed not to return, though on a hydroxylated oxide it might, by taking a neighbouring OH's proton.", "the_inhibitor's_fate": {"W(110)": {"note": "These leave out its decomposition, which has no calculated rate.", "r²SCAN+rVV10": ["stays unless it decomposes", "stays unless it decomposes", "stays unless it decomposes"], "rev-vdW-DF2": ["stays unless it decomposes", "stays unless it decomposes", "stays unless it decomposes"], "optB88-vdW": ["stays unless it decomposes", "stays unless it decomposes", "stays unless it decomposes"]}, "SiO₂": {"r²SCAN+rVV10": ["reacts too slowly to stay", "reacts too slowly to stay", "reacts too slowly to stay"], "rev-vdW-DF2": ["reacts too slowly to stay", "reacts too slowly to stay", "reacts too slowly to stay"], "optB88-vdW": ["reacts too slowly to stay", "reacts too slowly to stay", "reacts too slowly to stay"], "HSE06-D3(BJ)": ["reacts too slowly to stay", "reacts too slowly to stay", "reacts too slowly to stay"], "ωB97M-V": ["reacts too slowly to stay", "reacts too slowly to stay", "reacts too slowly to stay"]}}, "log10_of_the_precursor's_uptake_on_W(110)_over_that_on_SiO₂": {"without the inhibitor": {"r²SCAN+rVV10": [0.0, 0.0, 0.0], "rev-vdW-DF2": [0.0, 0.0, 0.0], "optB88-vdW": [0.0, 0.0, 0.0], "spread": [0.0, 0.0, 0.0]}}, "at_250_C": {"the inhibitor": "By r²SCAN+rVV10, on W(110) the inhibitor stays unless it decomposes, and on SiO₂ it reacts too slowly to stay. On W(110) no rate is given for the layer's loss by heat.", "without the inhibitor": "By r²SCAN+rVV10, on W(110) the precursor binds by 4.5 eV and stays, and is assumed to be taken up at every collision, which is an upper limit, as any barrier on its way in is left out. On W(110) its bound state already has a bond far longer than in the gas, and so is partly reacted. On SiO₂ the precursor is taken up by reacting (O–H* + HfCp(NMe₂)₃ → O–Hf(C₅H₅)(NMe₂)₂* + HNMe₂), at about 10^4 s⁻¹. Its calculated uptake is within tenfold on the two by all 3 methods. It's over 1 s⁻¹ on both by all 3 methods."}}}